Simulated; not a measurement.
{"formula": "W2Co3Rh3", "space_group": "Pm", "property": "altermagnetism and spin splitting", "method": {"name": "r²SCAN", "program": "dft", "known_error": "Its classing of a given order agreed with a second analysis for all 137 antiferromagnets in our tests, so it is as sure as the calculated order and structure."}, "notes": ["The values leave out spin–orbit coupling.", "The remaining notes are on the crystal's structure and ground state.", "r²SCAN puts the magnetic metals Cr, Fe and Co too low in energy beside many of their compounds, so one that has been made can seem unstable, most of all where that element is among its competing phases.", "r²SCAN can give a metal moments that are too large, or that the real one lacks, and can choose the wrong order."], "structure": {"cell": {"a": 5.295, "b": 4.259, "c": 5.289, "beta": 119.48}, "sites": [["W", "1a", 0, 0, 0], ["W", "1b", 0.3368, 0.5, 0.6785], ["Co", "1a", 0.0114, 0, 0.5229], ["Co", "1a", 0.5028, 0, 0.0097], ["Co", "1b", 0.8477, 0.5, 0.6723], ["Rh", "1a", 0.5146, 0, 0.5151], ["Rh", "1b", 0.3395, 0.5, 0.1656], ["Rh", "1b", 0.8374, 0.5, 0.1779]], "relaxed_in": "r²SCAN", "starting_structure": "a calculated one from the Open Quantum Materials Database"}, "values": {"is_altermagnet": false, "largest_spin_moment_within_a_sphere_μB": 1.56}, "ground_state": {"method": "r²SCAN", "program": "dft", "energy_above_hull_meV_per_atom": 63, "magnetic_order": "antiferromagnetic"}, "notes_on_the_results": {"notes": ["In the calculated order, spins are parallel out to 3.72 Å, and opposed in all of the Co2–Co3 pairs at 3.78 Å and in none of the Co1–Co1 pairs at 4.26 Å. An element's sites are numbered as they come in the structure. The real crystal's pattern can be another.", "It isn't an altermagnet, since a translation takes one spin's atoms to the other's, which makes the two spins' bands the same at every k-point. None of the orders that were searched is one."]}}